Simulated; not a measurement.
{"formula": "K2InGaF6", "space_group": "R-3", "property": "orbital make-up of the electronic states", "method": {"name": "r²SCAN, with Löwdin's projections of the states", "program": "our DFT code", "known_error": "In our tests on 61 crystals, our DFT code and VASP agreed within 0.05 eV on a centre and 1 point on a share nine times in ten, but another choice of orbitals often changes a share by 10 to 60% of itself, and typically moves a centre by 0.1 eV, or by 0.3 for an early metal's d and 0.7 for a metal's p."}, "notes": ["Our DFT code projects the states on free atoms' orbitals, made orthogonal by Löwdin's method, and our own script averages over energy, so counts and shares are approximate.", "A shell's centre is the mean energy of the middle 80% of its filled states, over all its element's atoms, and its marks are the means around their 10% and 90% points. Its count includes its share of the bonds, so a formally empty shell has one too.", "What a shell has below the lowest energy that is counted, as in the 2s bands of N, O and F, is left out, so its count can be short.", "Energies are from the valence-band top, and states are counted down to −12 eV, or −17 for K 3p, In 5s and Ga 4s. A shell may have gaps between its marks, so its centre is a mean and needn't be a level. Weight in a distant band can pull a mark far out, and the centre too.", "The shares of the highest filled and the lowest empty state are means over any states that are degenerate with them. Those within 0.3 eV can differ, since a flatter band nearby can outweigh that state.", "The rest of the states lies in shells that aren't named, such as most elements' outer s, or in no orbital, as between the atoms. Most metals' empty p shells aren't projected on, so their neighbours' counts and shares take in part of that weight.", "These states are calculated without spin–orbit coupling, which would split In 5p.", "The remaining notes are on the crystal's structure and ground state.", "The gap of a halide in r²SCAN is typically 25 to 35% too narrow, by our tests."], "values": {"filled_shells": {"K 3p": {"electrons_per_atom": 6.0, "centre_eV": -12.32, "lower_mark_eV": -12.4, "upper_mark_eV": -12.3}, "In 5s": {"electrons_per_atom": 1.8, "centre_eV": -1.26, "lower_mark_eV": -5.5, "upper_mark_eV": 0.0}, "In 5p": {"electrons_per_atom": 0.4, "centre_eV": -4.23, "lower_mark_eV": -5.7, "upper_mark_eV": -3.5}, "Ga 4s": {"electrons_per_atom": 0.4, "centre_eV": -7.2, "lower_mark_eV": -7.4, "upper_mark_eV": -6.7}, "Ga 4p": {"electrons_per_atom": 0.6, "centre_eV": -5.18, "lower_mark_eV": -5.7, "upper_mark_eV": -3.0}, "F 2p": {"electrons_per_atom": 5.6, "centre_eV": -3.86, "lower_mark_eV": -5.6, "upper_mark_eV": -3.0}}, "shares_within_0.3_eV_of_the_valence_band_top_percent": {"In 5s": 65, "F 2p": 27, "Ga 4p": 2, "the rest": 5}, "shares_within_0.3_eV_of_the_conduction_band_bottom_percent": {"In 5p": 68, "F 2p": 6, "Ga 4s": 5, "In 5s": 1, "the rest": 20}, "shares_of_the_highest_filled_state_percent": {"In 5s": 68, "F 2p": 29, "Ga 4s": 1, "the rest": 3}, "shares_of_the_lowest_empty_state_percent": {"In 5p": 67, "F 2p": 6, "Ga 4s": 5, "the rest": 21}}, "structure": {"cell": {"a": 6.357, "c": 14.447}, "sites": [["K", "6c", 0, 0, 0.2606], ["In", "3a", 0, 0, 0], ["Ga", "3b", 0, 0, 0.5], ["F", "18f", 0.0415, 0.2622, 0.5764]], "relaxed_in": "r²SCAN", "starting_structure": "a calculated one from the Alexandria database"}, "ground_state": {"method": "r²SCAN", "program": "our DFT code", "energy_above_hull_meV_per_atom": 66, "magnetic_order": "none"}, "notes_on_the_results": {"notes": ["The highest energy at which K 3p holds most of the states is −12.26 eV, and the next band begins 4.75 eV above that."]}, "run_times": {"this_property": ["Our DFT code, r²SCAN single point with density of states (10 atoms, 5×5×5 k-mesh, 11×11×11 k-mesh for the density of states): 15 s on 16 vCPUs (Intel Xeon)."]}}